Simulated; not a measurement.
{"formula": "Ba3ZrF10", "space_group": "Cmcm", "property": "band gap under pressure", "method": {"name": "r²SCAN, from cells of slightly less and more volume with the shape and atoms relaxed, at 0 K", "program": "dft", "known_error": "In our tests of r²SCAN on nine mostly stiff crystals without moments, the gap's dE/d ln V was on average 1.0 eV from the measured one and its dE/dP 7 meV per GPa, though a soft crystal's error per GPa can be many times that."}, "notes": ["The remaining notes are on the crystal's structure and ground state.", "The gap of a halide in r²SCAN is typically 25 to 35% too narrow, by our tests."], "caution": "Some of these results are doubtful; see the notes after them.", "structure": {"cell": {"a": 10.989, "b": 13.303, "c": 6.093}, "sites": [["Ba", "4c", 0, 0.1116, 0.25], ["Ba", "8g", 0.2139, 0.3882, 0.25], ["Zr", "4c", 0, 0.6795, 0.25], ["F", "8e", 0.1386, 0, 0], ["F", "8f", 0, 0.3979, 0.0404], ["F", "8g", 0.1628, 0.5955, 0.25], ["F", "16h", 0.1171, 0.2313, 0.5399]], "relaxed_in": "r²SCAN", "starting_structure": "a calculated one from the Materials Project"}, "values": {"gap_slope_with_pressure_meV_per_GPa": 9.3, "gap_slope_with_log_volume_eV": -0.61, "least_direct_gap_slope_with_log_volume_eV": -0.61, "hydrostatic_bulk_modulus_GPa": 65.1}, "ground_state": {"method": "r²SCAN", "program": "dft", "energy_above_hull_meV_per_atom": 3, "band_gap_eV": 6.71, "magnetic_order": "none"}, "notes_on_the_results": {"notes": ["With 2% less and more volume (steps of 0.02 in ln V), and the shape and atoms relaxed, the pressure changes by +1.37 and −1.23 GPa, which is a bulk modulus of 65.1 GPa. Each 1% of volume changes a by 0.31%, b by 0.36% and c by 0.33%.", "The r²SCAN gap changes by +11 meV when squeezed and by −13 meV when stretched, so dE/d ln V is −0.61 eV and dE/dP is 9.3 meV per GPa.", "The gap stays direct, so the least direct gap has nearly the same slope.", "A slope of under 1 eV in the volume is within the method's error, so even its sign is unsure."]}, "run_times": {"this_property": ["r²SCAN relaxation in a fixed cell, 8 runs (28 atoms, 90 k-points): from 19 s (3 steps) to 34 s (5 steps) on 16 vCPUs, summing to 3.3 min.", "r²SCAN single point with band energies, 3 runs (28 atoms, 24 k-points): from 9 s to 10 s (both of those: bands at 26 k-points) on 16 vCPUs (AMD EPYC), summing to 29 s.", "Together these used 60 vCPU-minutes."]}}